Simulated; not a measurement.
{"formula": "C6H4CoN4O2", "space_group": "P2_12_12_1", "property": "band gap and magnetic moments under pressure", "method": {"name": "r²SCAN+rVV10, from cells of slightly less and more volume with the shape and atoms relaxed, at 0 K", "program": "dft", "known_error": "In our tests of r²SCAN on nine mostly stiff crystals without moments, the gap's dE/d ln V was on average 1.0 eV from the measured one and its dE/dP 7 meV per GPa, though a soft crystal's error per GPa can be many times that, and those tests say nothing of a magnet's slopes."}, "notes": ["The remaining notes are on the crystal's structure and ground state.", "r²SCAN makes azides too stable beside N₂. So an azide can seem stable though the real one would release energy by giving off N₂.", "Without a U, the gap in r²SCAN+rVV10 of a compound with moments on an open d shell can be several times too narrow.", "r²SCAN+rVV10 can choose the wrong magnetic order, or give one to a crystal that really has none."], "caution": "Some of these results are doubtful; see the notes after them.", "structure": {"cell": {"a": 5.948, "b": 9.765, "c": 12.542}, "sites": [["Co", "4a", 0.1901, 0.1797, 0.4924], ["C", "4a", 0.0214, 0.5411, 0.4873], ["C", "4a", 0.0599, 0.6431, 0.8144], ["C", "4a", 0.0532, 0.609, 0.698], ["C", "4a", 0.0991, 0.0125, 0.8391], ["C", "4a", 0.178, 0.6384, 0.5179], ["C", "4a", 0.1967, 0.6718, 0.6251], ["O", "4a", 0.0935, 0.0912, 0.6281], ["O", "4a", 0.2123, 0.7217, 0.846], ["N", "4a", 0.1151, 0.6853, 0.0743], ["N", "4a", 0.1125, 0.9773, 0.9421], ["N", "4a", 0.1383, 0.6739, 0.1697], ["N", "4a", 0.1616, 0.6606, 0.2596], ["H", "4a", 0.0031, 0.5105, 0.4047], ["H", "4a", 0.2097, 0.9598, 0.7843], ["H", "4a", 0.18, 0.2548, 0.153], ["H", "4a", 0.2159, 0.3151, 0.9579]], "relaxed_in": "r²SCAN+rVV10", "starting_structure": "a measured one from the Crystallography Open Database"}, "values": {"gap_slope_with_pressure_meV_per_GPa": -20.4, "gap_slope_with_log_volume_eV": 0.27, "least_direct_gap_slope_with_log_volume_eV": 0.28, "log_moment_slope_with_log_volume": -0.01, "hydrostatic_bulk_modulus_GPa": 13.3}, "ground_state": {"method": "r²SCAN+rVV10", "program": "dft", "energy_above_hull_meV_per_atom": 276, "band_gap_eV": 1.65, "magnetic_order": "antiferromagnetic"}, "notes_on_the_results": {"notes": ["With 2% less and more volume (steps of 0.02 in ln V), and the shape and atoms relaxed, in the same magnetic order, the pressure changes by +0.29 and −0.24 GPa, which is a bulk modulus of 13.3 GPa. Each 1% of volume changes a by −0.04%, b by 1.04% and c by 0.00%.", "The r²SCAN+rVV10 gap changes by −5 meV when squeezed and by +6 meV when stretched, so dE/d ln V is 0.27 eV and dE/dP is −20.4 meV per GPa.", "The gap stays direct, so the least direct gap has nearly the same slope.", "The integral of the spin density's size, which is 0.18 μB per atom, changes by +0.03% when squeezed and by −0.03% when stretched, so d ln m/d ln V is −0.01.", "A slope of under 1 eV in the volume is within the method's error, so even its sign is unsure.", "The remaining notes are on the crystal's structure and ground state.", "Its volume ends 6% smaller than in the measured structure from which it began."]}, "run_times": {"this_property": ["r²SCAN+rVV10 relaxation in a fixed cell, 6 runs (68 atoms, 60 k-points, spin-polarised): from 2.8 min (4 steps) to 9.3 min (8 steps) on 16 vCPUs, summing to 34 min.", "r²SCAN+rVV10 single point with band energies, 3 runs (68 atoms, 60 k-points, bands at 86 k-points, spin-polarised): 3.1 to 5.0 min each on 16 vCPUs (Intel Xeon), summing to 12 min.", "Together these used 12 vCPU-hours."]}}